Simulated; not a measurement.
{"formula": "RhPt3Zn", "space_group": "Cmcm", "property": "orbital make-up of the electronic states", "method": {"name": "r²SCAN, with Löwdin's projections of the states", "program": "our DFT code", "known_error": "In our tests on 61 crystals, our DFT code and VASP agreed within 0.05 eV on a centre and 1 point on a share nine times in ten, but another choice of orbitals often changes a share by 10 to 60% of itself, and typically moves a centre by 0.1 eV, or by 0.3 for an early metal's d and 0.7 for a metal's p."}, "notes": ["Our DFT code projects the states on free atoms' orbitals, made orthogonal by Löwdin's method, and our own script averages over energy, so counts and shares are approximate.", "A shell's centre is the mean energy of the middle 80% of its filled states, over all its element's atoms, and its marks are the means around their 10% and 90% points. Its count includes its share of the bonds, so a formally empty shell has one too.", "In our tests against measurement (in arXiv:1505.05245 and arXiv:2007.11150), r²SCAN put the d states of Zn and Cd 1.6 to 3.2 eV too high.", "Energies are from the Fermi level, and states are counted down to −12 eV, or −17 for Zn 3d. A shell may have gaps between its marks, so its centre is a mean and needn't be a level. Weight in a distant band can pull a mark far out, and the centre too.", "Densities of states are of both spins, and are converged to about 5%, except beside narrow peaks and in dips. Those at the Fermi level are averaged over about 0.1 eV, so beside a steep edge they take in its tail.", "The rest of the states lies in shells that aren't named, such as most elements' outer s, or in no orbital, as between the atoms. Most metals' empty p shells aren't projected on, so their neighbours' counts and shares take in part of that weight.", "These states are calculated without spin–orbit coupling, which would split Pt 5d."], "values": {"filled_shells": {"Rh 4d": {"electrons_per_atom": 8.4, "centre_eV": -2.55, "lower_mark_eV": -5.5, "upper_mark_eV": -0.6}, "Pt 5d": {"electrons_per_atom": 9.0, "centre_eV": -3.49, "lower_mark_eV": -6.1, "upper_mark_eV": -1.0}, "Zn 3d": {"electrons_per_atom": 10.0, "centre_eV": -7.21, "lower_mark_eV": -7.5, "upper_mark_eV": -5.9}}, "states_at_the_fermi_level_per_eV_per_atom": 0.84, "mean_states_per_eV_per_atom_in_ranges_from_the_fermi_level": {"−1.5 to 0 eV": 1.14, "−0.3 to 0 eV": 0.87, "0 to 0.3 eV": 0.88, "0 to 1.5 eV": 0.52}, "shares_at_the_fermi_level_percent": {"Pt 5d": 54, "Rh 4d": 35, "the rest": 11}, "states_at_the_fermi_level_per_eV_per_atom_of_its_element": {"Rh 4d": 1.47, "Pt 5d": 0.76, "Zn 3d": 0.016}}, "structure": {"cell": {"a": 3.865, "b": 19.476, "c": 3.874}, "sites": [["Rh", "4c", 0, 0.1514, 0.25], ["Pt", "4c", 0, 0.5545, 0.25], ["Pt", "4c", 0, 0.7484, 0.25], ["Pt", "4c", 0, 0.9483, 0.25], ["Zn", "4c", 0, 0.3505, 0.25]], "relaxed_in": "r²SCAN", "starting_structure": "a calculated one from the Alexandria database"}, "ground_state": {"method": "r²SCAN", "program": "our DFT code", "energy_above_hull_meV_per_atom": 26, "magnetic_order": "none"}, "notes_on_the_results": {"notes": ["Within 1.5 eV of the Fermi level the density of states, per eV and atom and averaged over about 0.1 eV, is highest (1.69) at −1.05 eV. Within 1.5 eV of the Fermi level it is lowest (0.27) at +1.45 eV."]}, "run_times": {"this_property": ["Our DFT code, r²SCAN single point with density of states (10 atoms, 9×9×9 k-mesh, 17×17×17 k-mesh for the density of states): 46 s on 16 vCPUs (AMD EPYC)."]}}